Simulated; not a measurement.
{"property": "binding energies and charge levels of a defect pair", "host": "wurtzite ZnO", "formula": "ZnO", "space_group": "P6_3mc", "defect": "Ga on a site of Zn next to N on a site of O", "symbol": "Ga_Zn–N_O", "method": "The defects' values and the gaps are calculated by DFT, and not measured. The main ones are the hybrid HSE06's, with PBE0's and r²SCAN's beside them where those were obtained. The program is the DFT code, a plane-wave PAW code, at 420 eV, with one mean-value k-point in each supercell. In every functional the cell is held at r²SCAN's lattice, and the host's sites and the distances between them are r²SCAN's. At each charge r²SCAN relaxed many starts in the small cell (sites, bonds made or broken, spins and random moves), and the best of those in the main cell. HSE06 then relaxed the best few at the charges that might be stable, with further starts where a carrier might settle on one atom. PBE0, whose gap is wider, relaxed HSE06's lowest states again. Charged cells have Kumagai and Oba's correction (Phys. Rev. B 89, 195205), by our own code, with the static permittivity. Band edges are the perfect crystal's in the same functional, a hybrid's from a coarse mesh plus r²SCAN's change to a fine one, and they aren't shifted to the measured gap. As a check of the size, r²SCAN's lowest structures were relaxed again in the large cell. There is no spin–orbit coupling, dispersion term or vibrational energy. Each run's spin is collinear and fixed. Open shells with no net spin were tried only on dangling bonds in a covalent crystal, or where some moments had turned over by themselves. Holes on separate anions were mostly tried only with parallel spins, so their net spin is undecided.", "known_error": "Against 60 measured levels of pairs, most of them in Si and none a deep one in an oxide, this method's HSE06 missed by 0.09 eV on average and by at most 0.42, so close levels or spins may be in the wrong order, and 14 of the 60 came out metastable or at or beyond a band's edge. Against 18 measured binding energies HSE06 missed by 0.21 eV on average and by at most 0.74, nearly always binding too strongly. Other functionals' values weren't checked against measurements. Levels in wide-gap oxides and nitrides are probably less sure, since they move with the share of exact exchange. The large cell moved about 95% of r²SCAN's levels and bindings by 0.09 eV or less, though it tends to move a layered host's further. Searching 61 defects again, with three times the random moves, found a lower state in HSE06 for 5 of them, by 0.2 to 0.5 eV, and at 7 of 183 stable charges.", "definitions": "The two parts are nearest neighbours of their kinds of site, and an interstitial lies beside its partner or on an atom beside it. A binding energy is the separate parts' energy less the pair's, so it's positive where they attract. At a fixed charge the parts share it in the cheapest way that their counted states allow, which may leave a hole (h⁺) or an electron (e⁻) to the crystal. At a given Fermi level each has its own stable charge, and electrons come and go at that level. A neutral defect is the lowest of its neutral state and its charged ones with their carriers given to the crystal, at the band's edge or self-trapped. Each charge has the lowest sites, shape and spin that were found for it, so a level may join states on unlike sites. Levels are thermodynamic. Stable charges, structures and unlabelled values are HSE06's. A level at or just beyond an edge is of a localised state, and may lie inside the real gap, above all where HSE06's is too narrow. Another functional's values are for the same charges, from its own valence band, and may lie outside its own gap. They're left out where no such state was obtained in it, or its lowest isn't counted. A state isn't counted if a carrier has over 30% of its weight spread on the far half of the atoms, so shallow, hydrogen-like levels are missing, and such a donor or acceptor shows as charged across the gap. Nor is one in which the host breaks down at an extreme charge, by joining its anions with more holes than the parts bring or by further atoms leaving their sites, though most that have a milder charge's shape do count, as do most pairs with v_O at +2. Such states weren't searched in full. A state's energy is its cell's less the perfect cell's, with its electrons exchanged at the valence band's top and no reservoir for its atoms. Its nearest atoms are in Å from its middle. An atom's moment is the spin in its share of the cell, which can be a neighbour's dangling bond's. A small v is a vacancy.", "notes_with_values_in_HSE06_unless_they_name_another_method": ["Some of these results are doubtful; see the notes after them."], "band_gap_eV": {"HSE06": 2.53, "PBE0": 3.21, "r2SCAN": 1.24}, "binding_energies": {"at_fixed_charge": [{"reaction": "Ga_Zn(+1) + N_O(0) → Ga_Zn–N_O(+1)", "binding_eV": {"HSE06": 0.15, "PBE0": 0.15, "r2SCAN": 0.18, "r2SCAN_in_the_large_cell": 0.22}}, {"reaction": "Ga_Zn(+1) + N_O(-1) → Ga_Zn–N_O(0)", "binding_eV": {"HSE06": 0.98, "PBE0": 0.98, "r2SCAN": 0.92, "r2SCAN_in_the_large_cell": 0.91}}], "by_fermi_level_in_HSE06": [{"fermi_level": "the valence band's top", "reaction": "Ga_Zn(+1) + N_O(+3) + 3 e⁻ → Ga_Zn–N_O(+1)", "binding_eV": {"HSE06": -1.32}}, {"fermi_level": "mid-gap", "reaction": "Ga_Zn(+1) + N_O(0) + e⁻ → Ga_Zn–N_O(0)", "binding_eV": {"HSE06": 0.85}}, {"fermi_level": "the conduction band's bottom", "reaction": "Ga_Zn(+1) + N_O(-1) → Ga_Zn–N_O(0)", "binding_eV": {"HSE06": 0.98}}], "between_neutral_defects_in_HSE06": {"binding_eV": {"HSE06": 2.12}, "with_their_carriers_in_the_crystal": ["Ga_Zn(+1)"]}, "further_apart_in_r2SCAN": {"charge": 0, "about": "Some pairings beyond nearest neighbours, on the nearest pair's kinds of site, each relaxed once at its spin, with no search. A negative energy means that it's bound more strongly.", "pairings": [{"sites_apart_Å": 3.23, "energy_above_the_nearest_pair_eV": {"r2SCAN": 0.48}}, {"sites_apart_Å": 3.79, "energy_above_the_nearest_pair_eV": {"r2SCAN": 0.51}}, {"sites_apart_Å": 3.79, "energy_above_the_nearest_pair_eV": {"r2SCAN": 0.52}}, {"sites_apart_Å": 4.57, "energy_above_the_nearest_pair_eV": {"r2SCAN": 0.54}}]}}, "stable_charges_in_HSE06": [1, 0], "charge_transition_levels": [{"transition": "(+1/0)", "above_valence_band_eV": {"HSE06": 0.56, "PBE0": 0.93, "r2SCAN": -0.09, "r2SCAN_in_the_large_cell": -0.05}, "below_conduction_band_in_HSE06_eV": 1.97}], "parts_alone": {"Ga_Zn": {"stable_charges_in_HSE06": [1], "charge_transition_levels": []}, "N_O": {"stable_charges_in_HSE06": [3, 0, -1], "charge_transition_levels": [{"transition": "(+3/0)", "above_valence_band_eV": {"HSE06": 0.49, "PBE0": 0.86, "r2SCAN": -0.55, "r2SCAN_in_the_large_cell": -0.56}, "below_conduction_band_in_HSE06_eV": 2.04}, {"transition": "(0/-1)", "above_valence_band_eV": {"HSE06": 1.39, "PBE0": 1.76, "r2SCAN": 0.65, "r2SCAN_in_the_large_cell": 0.64}, "below_conduction_band_in_HSE06_eV": 1.14}], "levels_of_metastable_charges_between": [{"transition": "(+3/+2)", "above_valence_band_eV": {"HSE06": 0.79, "PBE0": 1.16}, "below_conduction_band_in_HSE06_eV": 1.74}, {"transition": "(+2/+1)", "above_valence_band_eV": {"HSE06": 0.33, "PBE0": 0.7}, "below_conduction_band_in_HSE06_eV": 2.2}, {"transition": "(+1/0)", "above_valence_band_eV": {"HSE06": 0.35, "PBE0": 0.72, "r2SCAN": -0.1, "r2SCAN_in_the_large_cell": -0.1}, "below_conduction_band_in_HSE06_eV": 2.18}]}}, "states": [{"method": "HSE06", "charge": 2, "stable_for_fermi_levels_eV": null, "net_spin_μB": 2, "structure": "One N lies on a 4-fold site of O, with 1 Ga at 1.96 Å and 3 Zn at 2.15 to 2.25 Å. One Ga lies on a 4-fold site of Zn, with 3 O at 1.85 to 1.86 Å and 1 N at 1.96 Å. Those two atoms are 1.96 Å apart. Its largest moments, in μB, are 1.39 on N.", "energy_eV": {"HSE06": -281.466}, "of_which_Kumagai_Oba_correction_eV": 0.765}, {"method": "HSE06", "charge": 1, "stable_for_fermi_levels_eV": [0.0, 0.56], "net_spin_μB": 1, "structure": "One N lies on a 4-fold site of O, with 1 Ga at 1.90 Å and 3 Zn at 1.99 to 2.15 Å. One Ga lies on a 4-fold site of Zn, with 3 O at 1.87 to 1.88 Å and 1 N at 1.90 Å. Those two atoms are 1.90 Å apart. Its largest moments, in μB, are 0.71 on N.", "energy_eV": {"HSE06": -281.862}, "of_which_Kumagai_Oba_correction_eV": 0.205, "nearest_atoms": ["N 0.00 0.91 -0.28", "Ga 0.00 -0.91 0.28", "O 1.54 -1.80 -0.31", "O -1.54 -1.80 -0.31", "O 0.00 -0.91 2.15", "Zn 1.64 1.91 0.23", "Zn -1.65 1.92 0.22", "Zn -0.01 1.04 -2.43"]}, {"method": "HSE06", "charge": 0, "stable_for_fermi_levels_eV": [0.56, 2.53], "net_spin_μB": 0, "structure": "One N lies on a 4-fold site of O, with 1 Ga at 1.84 Å and 3 Zn at 1.94 to 1.95 Å. One Ga lies on a 4-fold site of Zn, with 1 N at 1.84 Å and 3 O at 1.90 to 1.91 Å. Those two atoms are 1.84 Å apart.", "energy_eV": {"HSE06": -281.299}, "of_which_Kumagai_Oba_correction_eV": 0, "nearest_atoms": ["N 0.76 -0.44 -0.29", "Ga -0.76 0.44 0.29", "O -0.83 2.25 -0.28", "O -2.36 -0.40 -0.28", "O -0.83 0.48 2.19", "Zn 0.81 -2.28 0.30", "Zn 2.39 0.44 0.30", "Zn 0.82 -0.47 -2.24"]}], "search": {"charges_tried": [-2, -1, 0, 1, 2], "r2SCAN_relaxations_in_the_small_cell": 216, "r2SCAN_relaxations_in_the_main_cell": 10, "HSE06_relaxations": 8}, "host_crystal": {"lattice": "relaxed in r²SCAN", "primitive_cell_Å": ["3.2351 0.0000 0.0000", "-1.6176 2.8017 0.0000", "0.0000 0.0000 5.2112"], "atoms_Å": ["Zn 0.0000 1.8678 5.2096", "Zn 1.6176 0.9339 2.6040", "O 0.0000 1.8678 1.9767", "O 1.6176 0.9339 4.5823"], "static_permittivity_in_r2SCAN_xx_yy_zz": [8.8, 8.8, 9.7], "supercells": {"small": {"atoms": 72, "nearest_image_Å": 10}, "main": {"atoms": 140, "nearest_image_Å": 12.4, "matrix": [[2, 4, -1], [1, -3, -1], [-4, -3, -1]], "k_point": [0.23, -0.23, 0.25]}, "large": {"atoms": 280, "nearest_image_Å": 16}}}, "notes_on_the_results": {"notes_with_values_in_HSE06_unless_they_name_another_method": ["N_O(+3) has more of the host's atoms off their sites than at -1, so its further carriers may be held by the rearranged host as much as by the defect."]}, "run_times": ["search of many r²SCAN relaxations, four at a time, in the small cell, 8 runs (72 atoms): 346 to 932 s each on 16 vCPUs (AMD EPYC).", "r²SCAN relaxation, in the main cell, 16 runs: 40 to 226 s each on 8 vCPUs (AMD EPYC).", "HSE06 band edges, in the primitive cell (4 atoms): 8 s on 32 vCPUs (AMD EPYC).", "r²SCAN band edges, in the primitive cell, 2 runs (4 atoms): 5 to 10 s each on 32 vCPUs (AMD EPYC).", "HSE06 relaxation, in the main cell, 9 runs: 5 to 39 s each on one H100.", "r²SCAN relaxation, in the large cell: 57 s on 32 vCPUs (AMD EPYC).", "r²SCAN relaxation, in the large cell, 2 runs: 5 to 13 s each on one H100.", "PBE0 relaxation, in the main cell, 3 runs: 5 to 11 s each on one H100.", "PBE0 band edges, in the primitive cell (4 atoms): 7 s on 32 vCPUs (AMD EPYC)."]}